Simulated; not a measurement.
{"material": "amorphous SiO₂/largely crystalline HfO₂ with an oxide layer of 50% B and 50% In", "family": "dipole layers between amorphous silica and largely crystalline hafnia", "design": {"dopant": "B", "codopant": "In", "share": 50}, "added_cations_1e14_per_cm2": {"B": 3.63, "In": 3.63}, "method": "Learned potentials made this structure. NEP89 quenched the two films, and PET-MAD relaxed them, and then, with every mass set to 25 u, melted the middle of the stack at 5000 K, held it at 3200 K for 4.5 ps, cooled it to 1400 K in 9 ps and then to 100 K, and relaxed it. r²SCAN at 500 eV (PAW, Γ point, dipole correction) then relaxed it for up to 12 steps, towards 0.12 eV/Å. Atoms tagged 0 stayed where the potentials put them, and those tagged 2 moved as one body. The undoped stacks' and crystalline oxides' values were calculated beforehand in the DFT code, with the same PAW files. A threshold shift is the vacuum step of a blank, which is the same stack with a layer of HfO₂, less this stack's.", "check_against_measurements": "This method missed its check: for six elements, differences between mean shifts were 0.32 V off, where 0.25 was allowed and predicting no change gives 0.44. That supports a large change's direction, and not its size. The other quantities are unchecked. No measured shift was compared for B. No measured shift was compared for In.", "limits": "There is no silicon channel, gate metal or fixed charge, and the layer was put at the interface by hand. The potentials have no explicit long-range electrostatics. PET-MAD's energies favour large dipoles more than r²SCAN's do, so it probably exaggerates differences between layers. The slab's free faces can set its gap. The melt's height is fixed by an assumed volume for each oxide, which the added thickness mostly repeats.", "note": "This is one small glass. Its step scatters from glass to glass by 0.6 to 1.2 V, depending on the layer, so only the mean of many is a prediction. A state's shares are as the DFT code divides it among the atoms, and another division would give other shares.", "zero_of_the_shifts": "The blank only adds HfO₂ to HfO₂, which should shift nothing, yet its vacuum step lies 0.26 ± 0.05 V from that of the stack with no layer, for an unknown cause. So the zero of these shifts is unsure by about that much, and those from the blank were mostly more negative than the measured ones. This layer's mean shift is negative from the blank and positive from the stack with no layer, so the calculation doesn't show which way it moves a threshold.", "threshold_shift_of_all_cells_V": {"mean": -0.071, "standard_error": 0.074, "cells": 126, "mean_from_the_stack_with_no_layer": 0.189}, "r2SCAN": {"vacuum_step_hafnia_less_silica_eV": 0.053, "slab_gap_eV": 2.799, "highest_filled_state_shares": {"O": 0.96, "Si": 0.0, "Hf": 0.04, "In": 0.0, "B": 0.0}, "lowest_empty_state_shares": {"O": 0.55, "Si": 0.03, "Hf": 0.06, "In": 0.34, "B": 0.02}, "threshold_shift_V": -0.849, "largest_force_left_eV_per_angstrom": 0.072, "dopants": {"B": {"effective_coordination_number": 2.98, "oxygen_bond_angstrom": 1.38, "share_of_its_oxygens_on_Si": 0.17, "share_of_its_oxygens_on_Hf": 0.67}, "In": {"effective_coordination_number": 4.56, "oxygen_bond_angstrom": 2.105, "share_of_its_oxygens_on_Si": 0.44, "share_of_its_oxygens_on_Hf": 0.75}}, "Si_O_Si_bridges": 40, "oxygens_on_one_Si": 16, "O_O_bonds": 0}, "structure_from_the_learned_potentials": {"cell_angstrom": [10.5, 10.5, 29.0], "elements": "O Si O O Si O O O Si O O O Si Si O O Si O O Si Si Si O O O O O O O Si Si O O Si O Si Si O Si O O O O O O O Si O O Si O Si O Si O Si O O O Si O O O Si O O Si Si O O O O O O Hf O O Hf O Hf O Hf O O Hf O O O O O O Hf O O Hf Hf O O Hf O Hf O O O O O O Hf Hf Hf O Hf O Hf Hf O Hf O O O O Hf O O O Hf Hf O O Hf O O O Hf O O Hf O O O Hf O O O O In B O In B O O O O O In B O B In O O O O", "tags": "11101001111001111000000001101101110011010000100011111010011010010000101122212222121121212211212111112211211111222112112211221221122212111222122111111111111111111111", "positions_angstrom": [[2.528, 3.536, 14.841], [5.314, 0.1, 12.977], [5.928, 6.086, 9.289], [5.727, 4.44, 7.436], [5.872, 8.28, 11.114], [9.86, 3.636, 6.037], [4.069, 10.345, 7.775], [7.34, 7.976, 10.476], [0.449, 8.583, 10.973], [6.882, 3.749, 9.749], [1.514, 5.386, 13.001], [3.89, 1.062, 5.433], [5.192, 7.603, 6.221], [7.216, 2.156, 9.89], [10.049, 3.77, 12.208], [3.14, 5.961, 9.413], [1.517, 6.029, 9.442], [2.062, 2.992, 5.785], [9.553, 6.292, 6.195], [6.739, 4.906, 8.594], [4.602, 10.347, 6.23], [10.162, 10.208, 6.662], [0.714, 2.523, 7.973], [4.682, 3.587, 5.348], [3.867, 2.398, 7.691], [6.326, 6.207, 17.519], [0.424, 8.435, 12.598], [0.279, 1.008, 5.865], [8.74, 2.007, 9.213], [8.436, 8.608, 9.489], [3.622, 2.554, 6.072], [0.847, 7.156, 10.379], [1.946, 0.572, 12.4], [2.573, 0.348, 16.332], [6.201, 0.14, 6.398], [4.479, 6.776, 9.064], [1.088, 4.215, 11.855], [1.667, 9.537, 10.477], [4.22, 1.172, 8.717], [3.242, 1.087, 9.991], [7.399, 4.626, 5.46], [4.439, 8.884, 5.523], [8.222, 4.952, 7.908], [5.248, 6.187, 5.426], [5.818, 1.426, 9.278], [1.017, 6.368, 7.902], [5.783, 4.693, 5.844], [9.318, 7.638, 8.53], [1.248, 5.719, 15.546], [7.837, 1.644, 13.044], [5.83, 9.835, 11.637], [1.926, 0.61, 10.773], [6.614, 0.78, 13.767], [8.778, 4.847, 6.361], [7.504, 1.652, 11.441], [7.301, 9.563, 6.9], [8.658, 9.953, 6.121], [0.639, 1.49, 10.363], [5.658, 7.264, 12.33], [10.303, 7.266, 7.286], [4.442, 1.444, 12.786], [10.142, 0.188, 8.217], [4.367, 7.405, 7.591], [2.296, 5.073, 14.487], [7.586, 9.566, 8.503], [0.325, 8.695, 6.632], [10.347, 1.604, 8.984], [0.586, 2.57, 6.357], [9.138, 0.983, 13.791], [6.732, 8.081, 6.498], [9.548, 9.224, 10.5], [4.647, 8.063, 10.062], [8.712, 9.535, 21.637], [5.213, 6.812, 21.836], [1.714, 8.287, 23.222], [5.733, 10.217, 17.442], [3.455, 1.891, 23.646], [10.46, 0.45, 22.116], [5.206, 4.283, 21.64], [10.46, 5.699, 22.123], [6.947, 0.275, 19.953], [5.215, 8.286, 23.227], [10.476, 0.86, 19.837], [9.222, 5.204, 13.919], [6.961, 0.448, 22.123], [5.273, 8.203, 18.991], [6.959, 1.888, 23.651], [1.369, 6.987, 18.183], [10.463, 9.582, 23.589], [1.711, 6.812, 21.834], [8.468, 0.91, 17.079], [8.754, 4.64, 19.504], [1.71, 1.563, 21.83], [4.506, 7.415, 16.252], [8.707, 3.035, 23.227], [8.612, 0.935, 19.058], [3.448, 5.904, 20.02], [10.468, 5.48, 19.987], [2.457, 7.305, 16.586], [3.789, 5.712, 14.542], [1.707, 3.034, 23.223], [6.966, 9.582, 23.599], [9.983, 9.373, 15.96], [4.98, 1.879, 18.578], [3.463, 7.142, 23.646], [3.822, 1.192, 15.674], [10.266, 2.772, 16.158], [5.319, 6.17, 19.368], [2.814, 1.96, 13.716], [6.294, 8.313, 17.015], [10.46, 1.888, 23.647], [3.461, 5.699, 22.121], [8.712, 6.813, 21.835], [1.794, 1.664, 19.366], [1.829, 5.273, 18.998], [8.71, 1.565, 21.834], [5.243, 7.397, 14.238], [1.554, 0.546, 14.971], [3.465, 9.585, 23.598], [10.464, 7.14, 23.65], [0.653, 3.522, 18.303], [4.998, 5.089, 16.383], [5.218, 9.533, 21.641], [5.211, 1.561, 21.837], [7.136, 5.696, 20.013], [8.714, 8.286, 23.224], [6.96, 5.698, 22.124], [6.56, 8.562, 15.084], [9.239, 4.588, 17.369], [3.46, 0.449, 22.12], [6.951, 4.331, 23.601], [1.717, 9.534, 21.636], [3.281, 0.4, 19.943], [5.207, 3.036, 23.226], [3.11, 3.24, 19.28], [8.264, 8.455, 17.404], [5.116, 10.224, 19.405], [8.702, 4.285, 21.643], [6.965, 7.138, 23.652], [1.708, 4.283, 21.64], [9.862, 0.852, 15.62], [10.453, 4.33, 23.597], [3.456, 4.334, 23.598], [6.329, 5.82, 14.911], [6.102, 3.449, 16.003], [5.742, 1.578, 16.574], [9.11, 4.063, 13.164], [9.193, 7.184, 15.636], [8.122, 5.306, 15.729], [10.271, 3.593, 17.223], [1.77, 1.104, 17.509], [2.787, 9.347, 16.779], [3.195, 5.438, 17.323], [8.039, 3.24, 13.434], [8.27, 2.789, 19.236], [0.082, 6.894, 14.098], [4.427, 3.114, 18.845], [1.892, 7.854, 14.69], [9.149, 8.368, 16.37], [2.155, 9.389, 13.521], [1.102, 4.689, 10.292], [5.134, 4.243, 18.501], [4.328, 9.453, 13.699], [2.158, 3.081, 12.174]]}, "structure_after_r2SCAN": {"cell_angstrom": [10.5, 10.5, 29.0], "elements": "O Si O O Si O O O Si O O O Si Si O O Si O O Si Si Si O O O O O O O Si Si O O Si O Si Si O Si O O O O O O O Si O O Si O Si O Si O Si O O O Si O O O Si O O Si Si O O O O O O Hf O O Hf O Hf O Hf O O Hf O O O O O O Hf O O Hf Hf O O Hf O Hf O O O O O O Hf Hf Hf O Hf O Hf Hf O Hf O O O O Hf O O O Hf Hf O O Hf O O O Hf O O Hf O O O Hf O O O O In B O In B O O O O O In B O B In O O O O", "tags": "11101001111001111000000001101101110011010000100011111010011010010000101122212222121121212211212111112211211111222112112211221221122212111222122111111111111111111111", "positions_angstrom": [[2.815, 3.719, 14.696], [5.359, 0.215, 12.895], [5.929, 6.089, 9.281], [5.727, 4.44, 7.436], [5.882, 8.326, 11.088], [9.86, 3.636, 6.037], [4.069, 10.345, 7.775], [7.347, 7.976, 10.462], [0.474, 8.636, 10.944], [6.873, 3.75, 9.736], [1.577, 5.485, 12.929], [3.89, 1.062, 5.433], [5.192, 7.603, 6.221], [7.22, 2.163, 9.858], [10.036, 3.916, 12.195], [3.141, 5.969, 9.412], [1.52, 6.058, 9.438], [2.062, 2.992, 5.785], [9.553, 6.292, 6.195], [6.739, 4.906, 8.594], [4.602, 10.347, 6.23], [10.162, 10.208, 6.662], [0.714, 2.523, 7.973], [4.682, 3.587, 5.348], [3.867, 2.398, 7.691], [6.52, 6.421, 17.422], [0.462, 8.524, 12.558], [0.279, 1.008, 5.865], [8.736, 2.017, 9.166], [8.443, 8.613, 9.486], [3.622, 2.554, 6.072], [0.874, 7.205, 10.36], [2.029, 0.64, 12.363], [2.682, 0.544, 16.246], [6.201, 0.14, 6.398], [4.479, 6.776, 9.064], [1.082, 4.296, 11.836], [1.666, 9.598, 10.412], [4.22, 1.172, 8.717], [3.232, 1.137, 9.968], [7.399, 4.626, 5.46], [4.439, 8.884, 5.523], [8.222, 4.952, 7.908], [5.248, 6.187, 5.426], [5.822, 1.426, 9.255], [1.017, 6.368, 7.902], [5.783, 4.693, 5.844], [9.318, 7.638, 8.53], [1.316, 5.786, 15.478], [7.856, 1.783, 13.003], [5.873, 9.892, 11.583], [1.927, 0.655, 10.755], [6.644, 0.899, 13.711], [8.778, 4.847, 6.361], [7.536, 1.698, 11.402], [7.301, 9.563, 6.9], [8.658, 9.953, 6.121], [0.614, 1.51, 10.373], [5.664, 7.336, 12.312], [10.303, 7.266, 7.286], [4.52, 1.568, 12.63], [10.142, 0.188, 8.217], [4.367, 7.405, 7.591], [2.397, 5.231, 14.413], [7.586, 9.566, 8.503], [0.325, 8.695, 6.632], [10.347, 1.604, 8.984], [0.586, 2.57, 6.357], [9.176, 1.194, 13.768], [6.732, 8.081, 6.498], [9.552, 9.244, 10.48], [4.653, 8.08, 10.043], [8.855, 10.005, 21.539], [5.356, 7.282, 21.738], [1.857, 8.756, 23.124], [5.853, 10.461, 17.375], [3.598, 2.36, 23.548], [10.602, 0.92, 22.018], [5.349, 4.753, 21.542], [10.603, 6.169, 22.025], [7.047, 0.686, 19.862], [5.358, 8.756, 23.128], [10.617, 1.232, 19.77], [9.2, 5.348, 13.895], [7.104, 0.918, 22.025], [5.448, 8.477, 18.931], [7.102, 2.358, 23.553], [1.502, 7.219, 18.09], [10.606, 10.051, 23.491], [1.854, 7.282, 21.736], [8.594, 1.198, 17.058], [8.876, 5.023, 19.429], [1.852, 2.032, 21.732], [4.642, 7.624, 16.25], [8.85, 3.505, 23.129], [8.743, 1.3, 19.037], [3.584, 6.274, 19.926], [10.594, 5.841, 19.884], [2.573, 7.452, 16.498], [3.805, 6.033, 14.52], [1.85, 3.504, 23.125], [7.109, 10.052, 23.501], [10.082, 9.634, 15.892], [5.061, 2.16, 18.446], [3.605, 7.612, 23.548], [3.94, 1.34, 15.552], [10.401, 3.021, 16.103], [5.458, 6.443, 19.287], [2.934, 2.08, 13.639], [6.423, 8.566, 16.966], [10.602, 2.357, 23.549], [3.604, 6.169, 22.023], [8.855, 7.282, 21.737], [1.936, 1.964, 19.265], [1.963, 5.537, 18.986], [8.853, 2.035, 21.736], [5.319, 7.617, 14.219], [1.63, 0.773, 14.909], [3.608, 10.054, 23.499], [10.607, 7.61, 23.552], [0.814, 3.785, 18.228], [5.108, 5.296, 16.326], [5.361, 10.003, 21.543], [5.354, 2.031, 21.739], [7.295, 6.118, 19.932], [8.857, 8.756, 23.126], [7.103, 6.167, 22.026], [6.657, 8.784, 15.023], [9.408, 4.873, 17.296], [3.603, 0.918, 22.022], [7.093, 4.8, 23.502], [1.86, 10.003, 21.538], [3.441, 0.75, 19.864], [5.35, 3.506, 23.127], [3.249, 3.551, 19.24], [8.389, 8.696, 17.337], [5.248, 10.507, 19.355], [8.844, 4.755, 21.544], [7.107, 7.608, 23.553], [1.85, 4.753, 21.542], [9.954, 1.106, 15.584], [10.595, 4.8, 23.499], [3.599, 4.803, 23.5], [6.398, 6.031, 14.841], [6.165, 3.658, 15.907], [5.849, 1.788, 16.477], [9.076, 4.215, 13.133], [9.289, 7.425, 15.568], [8.174, 5.597, 15.76], [10.421, 3.87, 17.154], [1.931, 1.323, 17.433], [2.863, 9.524, 16.617], [3.308, 5.615, 17.259], [7.993, 3.393, 13.337], [8.421, 3.158, 19.17], [0.124, 6.968, 14.041], [4.546, 3.394, 18.763], [1.851, 7.982, 14.674], [9.266, 8.617, 16.3], [2.144, 9.529, 13.562], [1.076, 4.727, 10.261], [5.28, 4.515, 18.432], [4.355, 9.605, 13.639], [2.114, 3.13, 12.132]]}, "run_times": ["melt and quench of 2 cells with the learned potential PET-MAD, 64 runs (164 atoms): 2,041 to 6,182 s each on 4 vCPUs (AMD EPYC, Intel Xeon).", "r²SCAN relaxation, 128 runs (164 atoms): 115 to 1,090 s each on 16 vCPUs (AMD EPYC, Intel Xeon).", "HSE06 single point, 4 runs (164 atoms): 442 to 849 s each on 16 vCPUs (AMD EPYC, Intel Xeon)."]}